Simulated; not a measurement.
{"formula": "LaPdIrO6", "space_group": "P-31c", "property": "phonon spectrum", "method": {"name": "harmonic phonons by finite displacements in r²SCAN", "program": "The DFT code for the forces and phonopy 4.13 for the interpolation, with our own scripts for the force constants and sums", "known_error": "In our tests of r²SCAN on magnetic insulators, mostly with a U, the highest optical frequency at Γ, without any longitudinal shift, was typically 1% from the measured one and at worst 35% (17 crystals), and the entropy, which lacks the spins' part, up to 22% too low (4)."}, "notes": ["The force constants are from frozen waves at 4 distinct wavevectors, on a superlattice that is at least 10 Å across.", "The LO–TO splitting is from Born charges and ε∞ found by perturbation theory with PBEsol+U, on the crystal as relaxed in PBEsol+U, with a U of 2.5 eV on Ir, so the longitudinal modes and the highest frequency are less sure than the rest.", "The sums over the modes are given whether or not the crystal survives to each temperature, and leave out anharmonicity, thermal expansion and the spins' part.", "An instability between the calculated wavevectors could be missed, as could a weak one to a uniform strain.", "The Debye temperature is that of a Debye spectrum with the same mean frequency, and can lie far from the usual one, which rests on the sound waves.", "The dispersion's lines are in the reciprocal axes of the conventional cell, and run from Γ up to the wave that doubles the primitive cell. A point with * is interpolated, which is least sure for the lowest branches, and can make a real mode imaginary. At ζ = 0 the longitudinal modes have their shift for that direction.", "The values leave out spin–orbit coupling.", "The remaining notes are on the crystal's structure and ground state.", "The ground state's two gaps alone don't show whether spin–orbit coupling has inverted the bands.", "With spin–orbit coupling a gap in r²SCAN is usually too narrow, unless the bands are inverted, so it needn't be nearer the real one than the gap without.", "The magnetic orders were compared without spin–orbit coupling, which is strong on Ir, and can change which is lowest.", "r²SCAN can choose the wrong magnetic order, or give one to a crystal that really has none."], "caution": "Some of these results are doubtful; see the notes after them.", "structure": {"cell": {"a": 5.227, "c": 10.296}, "sites": [["La", "2b", 0, 0, 0], ["Pd", "2c", "1/3", "2/3", 0.25], ["Ir", "2d", "2/3", "1/3", 0.25], ["O", "12i", 0.006, 0.3711, 0.6451]], "relaxed_in": "r²SCAN", "starting_structure": "a calculated one from the Alexandria database"}, "values": {"has_imaginary_modes": null, "highest_frequency_cm-1": 693, "optical_frequencies_at_gamma_cm-1": [66, 66, 85, 85, 100, 104, 104, 121, 172, 183, 183, 190, 190, 207, 207, 211, 261, 268, 268, 276, 276, 283, 283, 290, 304, 304, 317, 408, 408, 431, 431, 499, 499, 505, 506, 513, 513, 532, 532, 543, 543, 544, 545, 564, 564, 564, 579, 579, 664, 678, 693], "frequencies_at_zone_boundary_cm-1": {"M": [8, 54, 61, 76, 79, 98, 99, 100, 110, 113, 121, 137, 149, 170, 203, 207, 210, 212, 218, 233, 237, 239, 255, 261, 266, 281, 326, 327, 335, 338, 418, 421, 430, 439, 512, 517, 522, 524, 533, 533, 535, 535, 538, 548, 551, 552, 553, 561, 571, 575, 633, 634, 638, 658], "A": [42, 42, 42, 42, 69, 69, 98, 98, 98, 98, 158, 158, 192, 192, 195, 195, 195, 195, 252, 252, 270, 270, 270, 270, 296, 296, 296, 296, 308, 308, 419, 419, 419, 419, 504, 504, 504, 504, 506, 506, 540, 540, 540, 540, 545, 545, 572, 572, 572, 572, 655, 655, 687, 687], "L": [52, 52, 70, 70, 80, 80, 97, 97, 110, 110, 130, 130, 161, 161, 203, 203, 215, 215, 226, 226, 239, 239, 258, 258, 272, 272, 327, 327, 336, 336, 417, 417, 436, 436, 516, 516, 524, 524, 530, 530, 534, 534, 541, 541, 550, 550, 557, 557, 579, 579, 632, 632, 649, 649]}, "dispersion_cm-1": {"(ζ, 0, 0)": {"ζ = 0": [0, 0, 0, 66, 66, 85, 88, 100, 104, 121, 125, 172, 183, 183, 190, 190, 207, 207, 211, 261, 268, 270, 276, 276, 283, 283, 290, 304, 304, 317, 408, 412, 431, 431, 499, 505, 506, 513, 513, 532, 532, 536, 543, 543, 544, 545, 564, 565, 579, 579, 602, 664, 678, 693], "ζ = 1/4*": [8, 51, 55, 72, 79, 93, 96, 104, 111, 117, 123, 151, 152, 159, 186, 198, 202, 212, 220, 239, 255, 262, 272, 274, 274, 283, 308, 319, 325, 326, 416, 417, 425, 433, 507, 507, 514, 520, 521, 530, 534, 538, 540, 542, 550, 552, 556, 571, 577, 580, 610, 651, 653, 680], "ζ = 1/2": [8, 54, 61, 76, 79, 98, 99, 100, 110, 113, 121, 137, 149, 170, 203, 207, 210, 212, 218, 233, 237, 239, 255, 261, 266, 281, 326, 327, 335, 338, 418, 421, 430, 439, 512, 517, 522, 524, 533, 533, 535, 535, 538, 548, 551, 552, 553, 561, 571, 575, 633, 634, 638, 658]}, "(ζ, ζ, 0)": {"ζ = 0": [0, 0, 0, 66, 66, 85, 88, 100, 104, 121, 125, 172, 183, 183, 190, 190, 207, 207, 211, 261, 268, 270, 276, 276, 283, 283, 290, 304, 304, 317, 408, 412, 431, 431, 499, 505, 506, 513, 513, 532, 532, 536, 543, 543, 544, 545, 564, 565, 579, 579, 602, 664, 678, 693], "ζ = 1/3*": [74, 74, 76, 80, 80, 91, 91, 94, 107, 107, 114, 125, 175, 175, 176, 184, 193, 193, 245, 245, 250, 261, 261, 268, 273, 273, 307, 307, 344, 348, 425, 426, 429, 429, 523, 527, 527, 528, 528, 529, 531, 531, 538, 542, 542, 542, 552, 552, 585, 585, 635, 641, 641, 642], "ζ = 1/2": [8, 54, 61, 76, 79, 98, 99, 100, 110, 113, 121, 137, 149, 170, 203, 207, 210, 212, 218, 233, 237, 239, 255, 261, 266, 281, 326, 327, 335, 338, 418, 421, 430, 439, 512, 517, 522, 524, 533, 533, 535, 535, 538, 548, 551, 552, 553, 561, 571, 575, 633, 634, 638, 658]}, "(0, 0, ζ)": {"ζ = 0": [0, 0, 0, 66, 66, 85, 85, 100, 104, 104, 137, 172, 183, 183, 190, 192, 207, 207, 250, 261, 268, 268, 276, 276, 283, 283, 290, 304, 304, 317, 408, 408, 431, 431, 499, 499, 505, 508, 513, 513, 532, 532, 543, 543, 544, 545, 565, 565, 579, 579, 632, 664, 678, 693], "ζ = 1/4*": [22, 22, 38, 58, 58, 90, 90, 91, 102, 102, 143, 169, 187, 187, 192, 192, 204, 204, 251, 256, 269, 269, 273, 273, 288, 288, 297, 302, 302, 314, 411, 411, 427, 427, 500, 500, 505, 507, 509, 509, 535, 535, 542, 542, 545, 545, 567, 567, 577, 577, 640, 663, 681, 692], "ζ = 1/2": [42, 42, 42, 42, 69, 69, 98, 98, 98, 98, 158, 158, 192, 192, 195, 195, 195, 195, 252, 252, 270, 270, 270, 270, 296, 296, 296, 296, 308, 308, 419, 419, 419, 419, 504, 504, 504, 504, 506, 506, 540, 540, 540, 540, 545, 545, 572, 572, 572, 572, 655, 655, 687, 687]}}, "density_of_states": {"bin_width_cm-1": 40, "percent_of_modes": [1, 7, 10, 6, 5, 7, 10, 5, 4, 0, 7, 0, 6, 18, 6, 3, 4, 0]}, "mean_frequency_cm-1": 342, "mean_frequency_by_element_cm-1": {"La": 107, "Pd": 255, "Ir": 188, "O": 422}, "debye_temperature_of_the_mean_frequency_K": 657, "widest_gap_cm-1": 60, "branch_groups": [{"branches": 30, "range_cm-1": [0, 349], "kinetic_energy_percent": {"O": 46, "La": 20, "Ir": 18, "Pd": 16}}, {"branches": 4, "range_cm-1": [407, 439], "kinetic_energy_percent": {"O": 97}}, {"branches": 16, "range_cm-1": [499, 587], "kinetic_energy_percent": {"O": 91}}, {"branches": 4, "range_cm-1": [602, 693], "kinetic_energy_percent": {"O": 96}}], "zero_point_energy_meV_per_atom": 63.7, "vibrational_free_energy_meV_per_atom": {"50 K": 63, "100 K": 61, "200 K": 50, "298 K": 32, "600 K": -61, "1000 K": -239}, "vibrational_entropy_J_per_K_mol_atoms": {"50 K": 2.2, "100 K": 6.3, "200 K": 14.4, "298 K": 21.4, "600 K": 36.5, "1000 K": 48.7}, "isochoric_heat_capacity_J_per_K_mol_atoms": {"50 K": 3.8, "100 K": 8.4, "200 K": 15.4, "298 K": 19.3, "600 K": 23.2, "1000 K": 24.3}, "isochoric_specific_heat_at_298_K_J_per_g_K": 0.326, "mean_on_site_force_constant_N_per_m": {"La": 114, "Pd": 555, "Ir": 634, "O": 194}, "rms_displacement_along_one_axis_at_298_K_Å": null, "rms_displacement_along_one_axis_at_0_K_Å": null, "rms_displacement_by_axis_at_298_K_Å": null}, "ground_state": {"method": "r²SCAN", "program": "dft", "energy_above_hull_meV_per_atom": 19, "magnetic_order": "antiferromagnetic"}, "notes_on_the_results": {"notes": ["The mode of 8 cm⁻¹ at M is within the calculation's noise of zero, and so might be imaginary.", "The optical frequencies at Γ are without the shift of the longitudinal modes, which takes none above the highest.", "The zone's boundary is listed only where a wave doubles the cell. The softest mode there has 44% of its kinetic energy on La, 32% on Ir, 14% on O and 10% on Pd, and moves the atoms mostly perpendicular to c.", "A mode at Γ or on the zone's boundary is too soft, beside the calculation's noise, to be sure of its frequency or that it's real, so the displacements are unsettled and may be far off, and the sums at 50 to 200 K are less sure than the rest.", "The forces are those of its calculated antiferromagnetic order at 0 K.", "The remaining notes are on the crystal's structure and ground state.", "Without a U, the gap in r²SCAN of a compound with moments on an open d shell can be several times too narrow."]}, "run_times": {"this_property": ["r²SCAN single point, 48 runs (spin-polarised): from 25 s (18 atoms, 256 k-points) to 3.4 min (36 atoms, 128 k-points) on 16 vCPUs (AMD EPYC), summing to 1.7 h.", "PBEsol+U single point, 10 runs (18 atoms, spin-polarised): from 8 s (32 k-points, light settings) to 29 s (196 k-points) on 4 vCPUs (AMD EPYC), summing to 2.8 min.", "PBEsol+U search for the lowest filling of the orbitals, 2 runs (18 atoms, 12 k-points, spin-polarised, light settings): 8 to 67 s each on 4 vCPUs (AMD EPYC).", "PBEsol+U relaxation (18 atoms, 75 k-points, spin-polarised, 5 steps): 17 s on 16 vCPUs (AMD EPYC).", "PBEsol+U single point with band energies (18 atoms, 196 k-points, bands at 73 k-points, spin-polarised): 25 s on 16 vCPUs (AMD EPYC).", "PBEsol+U single point with band energies, 2 runs (18 atoms, 196 k-points, spin-polarised): 31 s (bands at 6 k-points) and 35 s (bands at 10 k-points) on 4 vCPUs (AMD EPYC).", "PBEsol+U DFPT permittivity and Born charges with their ground state (18 atoms, 196 k-points, further k-points of its own for the field's response, spin-polarised): 83 s on 16 vCPUs (AMD EPYC).", "phonopy, phonon spectrum and thermal properties from given force constants (18 atoms): 5 s on 4 vCPUs (AMD EPYC).", "phonopy, phonon density of states from given force constants (18 atoms): 3 s on 4 vCPUs (AMD EPYC).", "phonopy, phonon dispersion from given force constants (18 atoms): 2 s on 4 vCPUs (AMD EPYC).", "Together these used 28 vCPU-hours."]}}